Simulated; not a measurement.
{"formula": "SrMg4AgIn2", "space_group": "R-3m", "property": "electric field gradients and quadrupole couplings", "method": {"name": "r²SCAN", "program": "dft", "known_error": "In our tests on 74 crystals, 83 quadrupole couplings of various elements lay typically 10% from the measured ones, and within 25% four times in five, though small ones can be far off."}, "notes": ["The gradients are for atoms at rest. Vzz is the tensor's principal value of largest size. A coupling is the size of eQVzz/h, for the isotope's tabulated quadrupole moment Q (Stone, IAEA, INDC(NDS)-0833, 2021). A site's number counts its element's sites in the structure's order.", "Spin–orbit coupling is left out, which can move the gradients at and beside In. In our tests it moved some heavy elements' by next to nothing, and Bi's in Bi₂Se₃ by over half."], "values": {"sites": {"Sr": {"Vzz_1e21_V_per_m2": -1.03, "asymmetry": 0.0, "isotope": "87Sr", "quadrupole_coupling_size_MHz": 7.56, "highest_NQR_line_MHz": 1.26}, "Mg1": {"Vzz_1e21_V_per_m2": 0.4, "asymmetry": 0.0, "isotope": "25Mg", "quadrupole_coupling_size_MHz": 1.94, "highest_NQR_line_MHz": 0.582}, "Mg2": {"Vzz_1e21_V_per_m2": 1.05, "asymmetry": 0.0, "isotope": "25Mg", "quadrupole_coupling_size_MHz": 5.03, "highest_NQR_line_MHz": 1.51}, "Ag": {"Vzz_1e21_V_per_m2": 3.96, "asymmetry": 0.0}, "In": {"Vzz_1e21_V_per_m2": 11.8, "asymmetry": 0.0, "Vzz_axis": "along c", "isotope": "115In", "quadrupole_coupling_size_MHz": 221, "highest_NQR_line_MHz": 36.8}}}, "structure": {"cell": {"a": 4.911, "c": 28.399}, "sites": [["Sr", "3a", 0, 0, 0], ["Mg", "6c", 0, 0, 0.1354], ["Mg", "6c", 0, 0, 0.4062], ["Ag", "3b", 0, 0, 0.5], ["In", "6c", 0, 0, 0.2536]], "relaxed_in": "r²SCAN", "starting_structure": "a calculated one from the Alexandria database"}, "ground_state": {"method": "r²SCAN", "program": "dft", "energy_above_hull_meV_per_atom": 106, "magnetic_order": "none"}, "notes_on_the_results": {"notes": ["By Löwdin's projections, In's p orbital along the axis of Vzz holds 1.06 electrons, and the two across it 1.19 each on average. These counts move charge from anions to cations, so they compare only between sites with like neighbours, and to about 0.03 electron. In our tests an imbalance of under 0.2 electron followed the gradient poorly.", "At Sr, Mg1, Mg2 and Ag, a coarser mesh of k-points may change the gradient by up to a quarter, or by 0.04 × 10²¹ V/m² where it is small."]}, "run_times": {"this_property": ["r²SCAN single point with electric field gradients, 2 runs (8 atoms): 9 s (1,323 k-points) and 29 s (2,646 k-points) on 16 vCPUs (Intel Xeon).", "r²SCAN single point (8 atoms, 500 k-points): 26 s on 4 vCPUs (Intel Xeon).", "Together these used 12 vCPU-minutes."]}}